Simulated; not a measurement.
{"formula": "Ni2Cu3", "space_group": "R-3m", "property": "optical response and colour of a metal", "method": {"name": "r²SCAN", "program": "dft", "known_error": "In our tests on 21 metals, its reflectance near 633 nm missed the measured one by 4 percentage points in the median, but by 19 to 28 in copper, TiN and AuAl₂, and in an earlier test by 38 in VN."}, "notes": ["The spectrum is that of independent particles, without local fields or spin–orbit coupling. The free electrons' damping isn't calculated, but taken as 0.1 eV. The transitions between bands are smeared by 0.1 eV, and their lifetimes, which would smooth peaks and dips, are left out.", "A reflectance is a flat surface's at normal incidence, and the colour is that of its mirror reflection in daylight. They and ε are means over polarisations. The film is free-standing and has that mean ε, and the sunlight is AM1.5G. The sphere is far smaller than the wavelength, and a value for a range is a mean over photon energy.", "r²SCAN puts the filled d bands of Cu too high, so any transitions from them begin too low, in a true metal by some tenths of an eV. These are the figures of the magnetic order that is given, and can change much with that order. The plasma energy and colour can be far off if the moments are false.", "The lowest plasmon is taken as the first energy at which ε₁ rises through zero with an ε₂ under 2, or under 5 if that zero is sharp. The strongest peak of energy loss can lie far higher. Over 8 eV ε₁ often grazes zero, so the plasmon can be many eV wide, and another zero could have counted. Its energy hasn't been tested against measurement."], "caution": "The crystal's structure or ground state is in some doubt; see the notes after the results.", "values": {"unscreened_plasma_energy_of_free_electrons_eV": 6.23, "least_unscreened_plasma_energy_over_polarisations_eV": 5.77, "polarisation_of_plasmon_and_onset": "across c", "lowest_plasmon_eV": 10.73, "interband_onset_eV": null, "reflectance_percent": {"450 nm": 58, "550 nm": 63, "633 nm": 67, "650 nm": 67}, "permittivity_at_633_nm": {"ε1": -11, "ε2": 17}, "interband_ε2": {"0.5 eV": 62, "0.75 eV": 44, "1 eV": 34, "1.25 eV": 31, "1.5 eV": 24, "2 eV": 16, "3 eV": 10, "5 eV": 4.6}, "plasmonic_quality_−ε1/ε2_at_633_nm": 0.66, "colour_CIELAB": {"L*": 83, "a*": 2, "b*": 4, "C*": 5}, "sunlight_absorbed_by_an_opaque_piece_percent": 30, "daylight_through_a_10_nm_film_percent": 27, "width_of_hyperbolic_range_eV": 0.0, "absorption_of_a_small_sphere_in_water_um2_per_um3": {"400 to 700 nm": 19, "700 to 1350 nm": 3.9}, "mean_interband_ε2_from_800_to_2500_nm": 37}, "structure": {"cell": {"a": 2.489, "c": 30.677}, "sites": [["Ni", "6c", 0, 0, 0.3998], ["Cu", "3a", 0, 0, 0], ["Cu", "6c", 0, 0, 0.2006]], "relaxed_in": "r²SCAN", "starting_structure": "a calculated one from the Alexandria database"}, "ground_state": {"method": "r²SCAN", "program": "dft", "energy_above_hull_meV_per_atom": 29, "magnetic_order": "ferromagnetic", "kind_of_order_is_decided_in_this_method": false}, "notes_on_the_results": {"notes": ["The free electrons' plasma energy is 6.23 eV (6.4 across c and 5.8 along c). The plasmon is given for light polarised across c, where the crystal conducts best. That polarisation's ε₁ first rises through zero at 4.86 eV, but with an ε₂ of 4.2 that is too damped to count as a plasmon. With such a loss a zero counts only if its width is under a fifth of its energy, and this one's width is 1.19 eV. The lowest zero that is sharp, or has little loss, is the plasmon at 10.73 eV.", "Up to 8 eV, the mean ε₂ of the transitions between bands has a local peak of 8.1 at 5.4 eV. For light polarised across c, the ε₂ of the transitions between bands is already over 1 at 0.3 eV, the lowest energy that is looked at, so no onset is given. A clear window, in which it stays under 1 just above the plasmon, is looked for only where the plasmon lies under 5 eV.", "At 633 nm, depending on the polarisation, it reflects 66% across c and 68% along c, a contrast of 2 points.", "Between 0.5 and 5 eV, a small sphere of it in water absorbs with its most prominent peak at 4.52 eV, where its cross-section for each volume is 87 μm² per μm³ and ε is −1.7 + 4.8i for the polarisation that absorbs most. The sphere's plasmon needs ε₁ near −3.5 and a small ε₂.", "From 4.78 eV to 4.85 eV, ε₁ is negative for one polarisation and positive for another. But to count as hyperbolic it has to be larger in size than ε₂ in both, and no such range is 0.05 eV wide. Within that stretch it comes nearest at 4.81 eV, where ε is −0.31 + 4.3i across c and 0.27 + 4.1i along c.", "The remaining notes are on the crystal's structure and ground state.", "The magnetic order is undecided, since the lowest states are too close to rank with confidence. DFT often gives a metal weak moments that the real one lacks, so this one's may not be real."]}, "run_times": {"this_property": ["r²SCAN single point with independent-particle optics (5 atoms, 1,600 k-points, 79 bands, k·p interpolation between the k-points, spin-polarised): 3.3 min on 4 vCPUs (AMD EPYC)."]}}